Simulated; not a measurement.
{"subject": "A step of wet etching: the Si–Ge bond of SiH(GeH₃)₂–GeH₃, attacked in water by H₂O₂, as an oxidant, with 3 further water molecules", "context": "The cluster is a free molecule that stands for one site of SiGe, with no lattice to hold it. The etchant is met in peroxide baths. Clusters and etchants are crossed systematically, so this needn't be a workable etch, and one step's rate isn't a film's etch rate.", "cluster_smiles": "[GeH3][SiH:1]([GeH3])[GeH3:2]", "etchant_smiles": "[OH:3][OH:4]", "numbered_atoms": "1 is the centre, 2 leaves it, and 3 or an atom like it attacks, and parts from 4. Protons on N, O, S and halogens are free to move, so the names are of the starting forms.", "total_charge": 0, "method": {"search": "A learned potential (OrbMol-v2), with a correction for the solvent that we fitted to DFT, searched at random for the complexes, intermediates and saddles, with protons passing directly or by way of the other molecules. It kept only paths on which the named etchant breaks the named bond, though a water may bind the centre too, and which leave the cluster's other bonds whole. So an attack by another of the molecules, on another bond or on a capping group may be faster. Most of that search ran on a quicker network that we taught to copy the potential, which then refined the lowest. All structures are closed shells, so no path by way of radicals, or of the solid's own electrons and holes, was searched.", "structures_and_vibrations": "B3LYP-D4 in PySCF, in a C-PCM continuum of water with SMD's radii (but at least 2 Å for metals), then converged the lowest candidates, followed each saddle downhill to both its ends by relaxations in short steps, and gave the vibrations, by differences of its forces. Its basis is def2-SVP on H to F, and def2-TZVP on heavier atoms without the main groups' f functions, with diffuse functions on N, chalcogens and halogens. Every structure, vibration and energy here is from DFT or beyond. ", "energies": "Final energies are single points by PySCF, in the def2-TZVPD basis with density fitting, in SMD's continuum of water at 25 °C, with SMD18's radii for Br and I and at least 2 Å for each metal. Elements past Kr have def2's scalar-relativistic core potentials, and there is no other relativity, no spin–orbit coupling and no counterpoise correction. The second continuum is C-PCM, with 1.2 times the van der Waals radii (1.32 Å for H, and at least 2.4 Å for metals) and no surface tensions. The values in a vacuum are on the same structures. There most ions with two or more negative charges don't bind their last electrons, which only the basis holds in. CCSD(T) is a composite estimate of its basis limit in a vacuum, with ωB97M-V's solvation energy added: Hartree–Fock in quadruple zeta, MP2's correlation extrapolated from triple and quadruple zeta (both by PySCF), and Psi4's DLPNO-CCSD(T) less its local MP2 in triple zeta, with its normal cut-offs, but for a tight one on pairs and looser ones on triples. The bases are jun-cc-pV(n+d)Z for H, B to F and Al to Cl, cc-pwCVnZ for the d block, and aug-cc-pwCVnZ less its highest diffuse shell for the heavier p block, with core potentials from Cu on. The d block's outer cores and the heavier p block's d shells are correlated, and other cores are frozen. On 14 small reactions of ours, the local approximation was 0.014 eV (0.6% of their mean size) from canonical CCSD(T) on average, and at most 0.04 eV (3%), and bound every complex a little too weakly.", "charges_and_bond_orders": "Charges, Wiberg's bond orders (both in intrinsic atomic orbitals) and frontier levels are ωB97M-V's in SMD. Atoms are numbered by their lines in that point's own structure, and angles are in degrees.", "free_energies": "A free energy adds to each method's energy the zero-point and thermal terms of a rigid rotor and harmonic oscillator, with Grimme's free-rotor entropy for soft modes, at 1 mol/L. Each state is the lowest arrangement that was found for it, with no symmetry number or entropy of conformers, so values are for one bond. Changes of conformer and of hydrogen bonds, the moves of protons away from an intermediate's centre or within the reactants' and products' complexes, and a metal's uptake of water are all taken to be fast.", "barriers_and_rates": "The barrier is the largest rise in free energy along the path, from the separate reactants, their complex, or any intermediate that is reached before that rise's top. B3LYP-D4, with estimated thermal terms, judges which minima off the path are so reached. But where such a minimum seemed deep enough to raise the barrier, and its way in lay within about 30 kJ/mol of that top, ωB97M-V at 25 °C settles it for all methods. Every method's barrier is along the path that is lowest by ωB97M-V, which needn't be its own lowest. Rates are Eyring's, with no tunnelling or recrossing. The continuum is that of pure water at 25 °C at every temperature, which is a rough stand-in for a hot or concentrated bath, and its own entropy is counted in the energy. Bringing molecules together costs a gas's entropy here, so a barrier from the separate reactants probably grows too fast with temperature, by roughly 15 kJ/mol in 100 K, and these rates give no reliable activation energy."}, "known_errors": "These calculations missed their check against measurements, in every method. On 31 measured rates of molecules in water, ωB97M-V's barriers are 13 kJ/mol (17%) off on average, which is over a hundredfold in rate. It orders 49 of 53 clearly different pairs of molecules' rates rightly, but its differences are about as far off as the measured ones are large. Against 19 etch rates of Si, Ge and their compounds, each taken as one site's barrier, it's 27 kJ/mol (30%) off, and orders only 16 of 21 clear pairs rightly, so it doesn't predict selectivities. Its 22 activation energies are 30 kJ/mol (51%) too low on average. No molecule tested an oxidation, fluoride's attack on Si, or any bond of Si or Ge but Si–O, and nothing tested HfO₂, ZrO₂, a low-k film or any III–V compound but AlN. For bonds of Ge, ωB97M-V rightly makes SiGe slower than Si in TMAH, but with a barrier 40 kJ/mol (46%) too high. That of Ge in H₂O₂ is 57 (83%) too high, which wrongly makes it slower than Si there, though it really etches far faster. In our oxidations by peroxides, ωB97M-V is on average 14 kJ/mol (about 12% of the barrier) above CCSD(T) at 100 highest saddles whose O–O is over 1.7 Å, by up to 49, but on average level with it at 292 shorter ones. So a barrier with a long O–O is probably too high, and its choice between two mechanisms with unlike O–O lengths is unreliable. The products' complex is the lowest oxidised form that was found, which may lie further steps beyond the last saddle. In our own tests, three new searches in place of the one, with an earlier and less thorough way of following them up, moved 102 barriers by 4 kJ/mol (6%) on average, 13 of them by over 10, and by at most 26. Converging and vibrating the structures again in a triple-zeta basis on every atom moved 21 smaller cases' barriers by 1.2 kJ/mol (1.4%) on average, and by at most 4. The forces leave out the grid's response. Adding it, on a finer grid, moved 34 structures' free energies by 0.3 kJ/mol on average (0.4% of a typical barrier), and by at most 3.", "separate_reactants": {"about": "The zero of every level is the cluster alone at 1 mol/L, and the etchant together with its waters at 1 mol/L, each in the continuum.", "cluster": {"centre": "Si2", "centre's_charge": 0.14, "centre's_neighbours": [{"atoms": "Si2–Ge4", "group": "GeH₃, which leaves", "length_ang": 2.39, "bond_order": 0.99, "charge": 0.24}, {"atoms": "Si2–Ge1", "group": "GeH₃", "length_ang": 2.39, "bond_order": 0.99, "charge": 0.24, "angle_from_the_leaving_atom": 110}, {"atoms": "Si2–Ge3", "group": "GeH₃", "length_ang": 2.391, "bond_order": 0.99, "charge": 0.24, "angle_from_the_leaving_atom": 110}, {"atoms": "Si2–H8", "group": "H", "length_ang": 1.49, "bond_order": 0.96, "charge": -0.1, "angle_from_the_leaving_atom": 109}], "highest_filled_eV": -9.488, "lowest_empty_eV": 1.269}, "etchant_with_its_waters": {"molecules": "H₂O₂ + 3 H₂O", "highest_filled_eV": -10.452}}, "mechanism": "oxidation in one step", "lowest_path_found": [{"point": "the reactants' complex", "molecules": "Ge₃SiH₁₀ + H₂O₂ + 3 H₂O", "free_energy_at_25_C_kJ_per_mol": {"ωB97M-V": 28.8, "PBE0-D3(BJ)": 28.4, "r²SCAN-D4": 29.3, "LC-ωPBE-D3(BJ)": 28.1, "ωB97M-V in C-PCM": 41.5}, "energy_without_thermal_terms_by_ωB97M-V_kJ_per_mol": -23.5, "centre": "Si2", "centre's_charge": 0.13, "centre's_neighbours": [{"atoms": "Si2–Ge4", "group": "GeH₃, which leaves", "length_ang": 2.39, "bond_order": 0.99, "charge": 0.24}, {"atoms": "Si2–Ge1", "group": "GeH₃", "length_ang": 2.39, "bond_order": 0.99, "charge": 0.25, "angle_from_the_leaving_atom": 110}, {"atoms": "Si2–Ge3", "group": "GeH₃", "length_ang": 2.392, "bond_order": 0.99, "charge": 0.24, "angle_from_the_leaving_atom": 109}, {"atoms": "Si2–H13", "group": "H", "length_ang": 1.487, "bond_order": 0.96, "charge": -0.1, "angle_from_the_leaving_atom": 110}]}, {"point": "saddle 1", "what": "Between the two ends of its descents, Si2–O5 forms, Ge4–O5 forms, Si2–Ge4 breaks, O5–O6 breaks, H22 moves from O8 to O9, H25 moves from O9 to O6 and H27 moves from O5 to O8.", "unstable_mode_per_cm": "529i", "that_mode_mostly_changes": ["O5–O6", "Ge4–O5"], "free_energy_at_25_C_kJ_per_mol": {"ωB97M-V": 146.0, "PBE0-D3(BJ)": 125.5, "r²SCAN-D4": 87.8, "LC-ωPBE-D3(BJ)": 171.6, "ωB97M-V in C-PCM": 154.7}, "energy_without_thermal_terms_by_ωB97M-V_kJ_per_mol": 96.2, "centre": "Si2", "centre's_charge": 0.53, "centre's_neighbours": [{"atoms": "Si2–Ge4", "group": "GeH₃, which leaves", "length_ang": 2.526, "bond_order": 0.68, "charge": 0.19}, {"atoms": "Si2–Ge1", "group": "GeH₃", "length_ang": 2.398, "bond_order": 0.95, "charge": 0.18, "angle_from_the_leaving_atom": 119}, {"atoms": "Si2–Ge3", "group": "GeH₃", "length_ang": 2.5, "bond_order": 0.78, "charge": 0.07, "angle_from_the_leaving_atom": 88}, {"atoms": "Si2–O5", "group": "O(O)", "length_ang": 1.784, "bond_order": 0.49, "charge": -0.56, "hydrogen_bonds_accepted": 1, "angle_from_the_leaving_atom": 71}, {"atoms": "Si2–H13", "group": "H", "length_ang": 1.496, "bond_order": 0.89, "charge": -0.16, "angle_from_the_leaving_atom": 128}], "other_changing_bonds": [{"atoms": "Ge4–O5", "length_ang": 2.577, "bond_order": 0.18}, {"atoms": "O5–O6", "length_ang": 1.688, "bond_order": 0.75}, {"atoms": "O5–H27", "length_ang": 1.546, "bond_order": 0.17}, {"atoms": "O8–H22", "length_ang": 1.023, "bond_order": 0.66}, {"atoms": "O8–H27", "length_ang": 1.029, "bond_order": 0.66}]}, {"point": "the products' complex", "molecules": "Ge₃SiH₁₀O + 4 H₂O", "free_energy_at_25_C_kJ_per_mol": {"ωB97M-V": -386.4, "PBE0-D3(BJ)": -365.7, "r²SCAN-D4": -378.1, "LC-ωPBE-D3(BJ)": -379.1, "ωB97M-V in C-PCM": -371.6}, "energy_without_thermal_terms_by_ωB97M-V_kJ_per_mol": -446.2, "centre": "Si2", "centre's_charge": 0.73, "centre's_neighbours": [{"atoms": "Si2–Ge4", "group": "GeH₃(O), which leaves", "length_ang": 3.172, "bond_order": 0, "charge": 0.81}, {"atoms": "Si2–Ge1", "group": "GeH₃", "length_ang": 2.394, "bond_order": 0.96, "charge": 0.2}, {"atoms": "Si2–Ge3", "group": "GeH₃", "length_ang": 2.394, "bond_order": 0.96, "charge": 0.2}, {"atoms": "Si2–O5", "group": "O(Ge)", "length_ang": 1.669, "bond_order": 0.74, "charge": -0.94, "hydrogen_bonds_accepted": 2}, {"atoms": "Si2–H13", "group": "H", "length_ang": 1.491, "bond_order": 0.91, "charge": -0.15}]}], "barrier": {"at_25_C_kJ_per_mol": {"ωB97M-V": 146.0, "PBE0-D3(BJ)": 125.5, "r²SCAN-D4": 87.8, "LC-ωPBE-D3(BJ)": 171.6, "ωB97M-V in C-PCM": 154.7}, "range_over_the_methods_kJ_per_mol": 83.8, "that_range_as_percent_of_ωB97M-V's_barrier": 57, "by_ωB97M-V_it_runs": "from the separate reactants to saddle 1", "its_parts_by_ωB97M-V_kJ_per_mol": {"energy_in_a_vacuum": 65.8, "the_continuum": 30.4, "zero_point_energy": -3.3, "thermal_enthalpy": -0.3, "minus_T_times_entropy": 53.5}, "the_same_rise_by_the_structures'_B3LYP-D4_kJ_per_mol": 128.9}, "rates": [{"celsius": 25, "barrier_by_ωB97M-V_kJ_per_mol": 146.0, "log10_of_the_rate_per_second_with_1_mol_per_L_of_etchant": {"ωB97M-V": -12.8, "PBE0-D3(BJ)": -9.2, "r²SCAN-D4": -2.6, "LC-ωPBE-D3(BJ)": -17.3, "ωB97M-V in C-PCM": -14.3}, "log10_of_the_dilute_rate_constant_from_the_separate_reactants_by_ωB97M-V_L_per_mol_s": -12.8}, {"celsius": 80, "barrier_by_ωB97M-V_kJ_per_mol": 156.3, "log10_of_the_rate_per_second_with_1_mol_per_L_of_etchant": {"ωB97M-V": -10.2, "PBE0-D3(BJ)": -7.2, "r²SCAN-D4": -1.6, "LC-ωPBE-D3(BJ)": -14.0, "ωB97M-V in C-PCM": -11.5}}], "net_reaction": {"about": "That bond's reaction with the neutral reagent, between separate molecules in the continuum with no explicit water, each at 1 mol/L but for water, which is pure. The path's own products may differ from these, as by taking up water. Against eight measured equilibria, ωB97M-V's net reactions are 28 kJ/mol (109%) too favourable for the four in which HF replaces a borate's OH, and 6 (47%) off on average for the rest.", "smiles": "OO + [GeH3][SiH]([GeH3])[GeH3] >> O + [GeH3][O][SiH]([GeH3])[GeH3]", "free_energy_at_25_C_kJ_per_mol": {"ωB97M-V": -408.1, "PBE0-D3(BJ)": -386.6, "r²SCAN-D4": -397.8, "LC-ωPBE-D3(BJ)": -401.7, "CCSD(T)": -414.5, "ωB97M-V in C-PCM": -405.4}, "energy_without_thermal_terms_by_ωB97M-V_kJ_per_mol": -421.8}, "other_saddles_or_held_points": {"about": "These are the structures' own B3LYP-D4 energies, with no thermal terms, above the reactants' complex. None is on the paths above.", "list": [{"between": ["the reactants' complex", "an adduct"], "is_a_saddle": true, "energy_kJ_per_mol": 80.1, "changing_bonds_ang": ["Si–O 1.98", "O–H 1.57", "O–H 1.02", "O–H 1.25", "O–H 1.17"]}, {"between": ["the products' complex", "an adduct"], "is_a_saddle": true, "energy_kJ_per_mol": 99.5, "changing_bonds_ang": ["Si–Ge 2.50", "Ge–O 2.60", "O–O 1.65", "O–H 1.47", "O–H 1.05"]}]}, "starts_in_the_search": 7992, "series": ["Si–GeH₃, with H or GeH₃ on the centre, in which what changes is the number of GeH₃ groups on the centre", "SiH–GeH₃, with SiH₃ or GeH₃ on the centre, in which what changes is the number of GeH₃ groups on the centre", "MH with three M′H₃ groups, one of which leaves, in which what changes is the elements M and M′", "SiH(GeH₃)₂–GeH₃ with each etchant"], "structures_ang": {"the separate cluster": ["Ge -1.909 -0.690 0.993", "Si -0.333 0.466 -0.381", "Ge 1.278 1.575 0.994", "Ge 0.770 -1.084 -1.828", "H -2.629 0.277 1.957", "H -1.181 -1.755 1.840", "H -2.979 -1.405 0.141", "H -1.051 1.481 -1.202", "H 0.602 2.580 1.951", "H 2.040 0.540 1.848", "H 2.310 2.343 0.141", "H 1.814 -0.373 -2.716", "H 1.503 -2.151 -0.988", "H -0.236 -1.806 -2.750"], "the reactants' complex": ["Ge -2.011 1.646 2.812", "Si -1.096 0.651 0.841", "Ge -0.983 2.276 -0.911", "Ge -2.455 -1.180 0.127", "O 1.253 -3.220 -1.015", "O 0.906 -2.837 0.333", "O 0.756 -0.967 -2.391", "O 2.928 -1.151 0.918", "O 2.483 0.760 -1.054", "H -1.164 2.852 3.273", "H -3.443 2.148 2.533", "H -2.076 0.634 3.976", "H 0.277 0.165 1.136", "H 0.271 3.166 -0.756", "H -2.226 3.190 -0.883", "H -0.919 1.602 -2.298", "H -2.449 -2.332 1.154", "H -3.914 -0.705 -0.047", "H -1.975 -1.735 -1.230", "H 1.012 -2.409 -1.544", "H 1.671 -2.254 0.597", "H 1.310 -0.285 -1.945", "H -0.156 -0.650 -2.299", "H 3.804 -1.536 0.766", "H 2.835 -0.445 0.238", "H 3.251 1.015 -1.591", "H 2.107 1.600 -0.741"], "saddle 1": ["Ge 2.045 -0.343 -0.149", "Si 0.444 1.208 0.736", "Ge 1.329 1.116 3.072", "Ge -1.754 0.346 1.634", "O -0.768 1.239 -0.573", "O -0.218 1.885 -2.032", "O -0.824 -2.891 -0.229", "O -1.539 -0.922 -1.729", "O -0.098 -0.222 -3.726", "H 3.493 0.056 0.228", "H 1.834 -1.757 0.454", "H 2.010 -0.518 -1.687", "H 0.877 2.626 0.544", "H 0.460 1.833 4.148", "H 2.718 1.822 3.159", "H 1.568 -0.308 3.656", "H -1.342 -0.804 2.590", "H -2.321 1.492 2.507", "H -2.917 -0.188 0.766", "H -0.944 2.517 -2.171", "H 0.803 -0.580 -3.699", "H -0.967 -0.851 -2.575", "H -1.240 -1.720 -1.165", "H 0.074 -2.717 0.103", "H -0.052 0.635 -3.223", "H -1.387 -2.879 0.563", "H -1.286 -0.074 -1.203"], "the products' complex": ["Ge -1.880 -1.965 -1.361", "Si 0.290 -1.821 -0.360", "Ge 1.940 -1.245 -1.997", "Ge 0.579 -0.915 2.666", "O 0.275 -0.688 0.864", "O -0.730 1.923 -1.797", "O -1.870 1.219 0.651", "O -0.223 3.214 1.773", "O 1.416 1.812 0.021", "H -2.988 -2.081 -0.292", "H -2.178 -0.726 -2.229", "H -1.956 -3.210 -2.272", "H 0.638 -3.147 0.228", "H 3.295 -0.906 -1.341", "H 1.495 -0.036 -2.844", "H 2.154 -2.440 -2.953", "H 1.915 -1.662 2.778", "H 0.626 0.518 3.202", "H -0.606 -1.731 3.198", "H -0.708 1.124 -2.347", "H -1.262 1.663 -1.007", "H 0.797 1.925 -0.735", "H 0.029 2.986 2.681", "H -1.448 1.967 1.130", "H 1.154 0.939 0.377", "H -1.220 0.495 0.761", "H 0.468 2.790 1.207"]}, "run_times": ["search by a learned potential (OrbMol-v2) plus a model of solvation (27 atoms): 895 s on 32 vCPUs (AMD EPYC).", "convergence of saddles, with the descents to their ends, by B3LYP-D4 in C-PCM water, in PySCF, 3 runs (27 atoms): 734 to 1,297 s each on 8 vCPUs (AMD EPYC).", "relaxation of the lowest candidates by B3LYP-D4 in C-PCM water, in PySCF, 3 runs (15 to 27 atoms): 262 to 771 s each on 8 vCPUs (AMD EPYC).", "vibrations by B3LYP-D4 in C-PCM water, in PySCF, 3 runs (27 atoms): 647 to 787 s each on 32 vCPUs (Intel Xeon).", "search by a learned potential (OrbMol-v2) plus a model of solvation, 3 runs (13 to 15 atoms): 77 to 121 s each on 16 vCPUs (AMD EPYC, Intel Xeon).", "relaxation of the lowest candidates by B3LYP-D4 in C-PCM water, in PySCF, 4 runs (3 to 14 atoms): 17 to 132 s each on 4 vCPUs (AMD EPYC).", "vibrations by B3LYP-D4 in C-PCM water, in PySCF, 2 runs (14 to 15 atoms): 179 to 197 s each on 16 vCPUs (AMD EPYC, Intel Xeon).", "vibrations by B3LYP-D4 in C-PCM water, in PySCF, 3 runs (3 to 13 atoms): 7 to 184 s each on 4 vCPUs (AMD EPYC, Intel Xeon).", "search by a learned potential (OrbMol-v2) plus a model of solvation, 2 runs (3 to 4 atoms): 10 to 60 s each on 4 vCPUs (AMD EPYC).", "def2-TZVPD single points in PySCF, in four functionals in SMD water, and in ωB97M-V also in C-PCM and a vacuum, 8 runs (3 to 27 atoms): 18 to 1,504 s each on 4 vCPUs (AMD EPYC, Intel Xeon)."]}